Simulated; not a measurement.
{"formula": "Ba3InAlSn2", "space_group": "Imm2", "property": "Mössbauer parameters", "of": {"nucleus": "119Sn"}, "method": {"name": "r²SCAN", "program": "dft", "known_error": "In our tests its isomer shifts missed 27 measured ones by 0.12 mm/s on average, and its splittings were typically a quarter off, and too large for tin(II)."}, "notes": ["The parameters are for atoms at rest. Velocities are for the γ ray of 23.87 keV. The splitting has the sign of eQVzz, for the excited level's tabulated quadrupole moment Q of −132 mb (Stone, IAEA, INDC(NDS)-0833, 2021). A site's number counts its element's sites in the structure's order.", "The isomer shift is against CaSnO₃ or SnO₂, from the density at the nucleus by a straight line that is fitted to the measured shifts of 27 sites. How well it ranks similar crystals hasn't been tested.", "Spin–orbit coupling is left out, which can move the gradients at and beside In and Sn. In our tests it moved some heavy elements' by next to nothing, and Bi's in Bi₂Se₃ by over half.", "Where the asymmetry is near 1, the signs and Vzz's axis say little."], "structure": {"cell": {"a": 4.683, "b": 5.29, "c": 21.038}, "sites": [["Ba", "2a", 0, 0, 0], ["Ba", "2a", 0, 0, 0.3649], ["Ba", "2b", 0, 0.5, 0.6811], ["In", "2b", 0, 0.5, 0.2425], ["Al", "2b", 0, 0.5, 0.1167], ["Sn", "2a", 0, 0, 0.5454], ["Sn", "2a", 0, 0, 0.823]], "relaxed_in": "r²SCAN", "starting_structure": "a calculated one from the Open Quantum Materials Database"}, "values": {"sites": {"Sn1": {"isomer_shift_mm_per_s": 1.88, "quadrupole_splitting_mm_per_s": 0.66, "Vzz_1e21_V_per_m2": 6.96, "asymmetry": 0.98}, "Sn2": {"isomer_shift_mm_per_s": 1.95, "quadrupole_splitting_mm_per_s": 0.83, "Vzz_1e21_V_per_m2": -9.53, "asymmetry": 0.58, "Vzz_axis": "along b"}}, "mean_isomer_shift_mm_per_s": 1.91}, "ground_state": {"method": "r²SCAN", "program": "dft", "energy_above_hull_meV_per_atom": 9, "magnetic_order": "none"}, "notes_on_the_results": {"notes": ["At Sn1 the asymmetry is so near 1 that the quadrupole splitting and Vzz have no sign.", "By Löwdin's projections, Sn1's valence shell holds 1.33 s and 3.10 p electrons, of which the p orbital along the axis of Vzz holds 1.13 electrons, and the two across it 0.99 each on average; Sn2's valence shell holds 1.34 s and 3.04 p electrons, of which the p orbital along the axis of Vzz holds 1.13 electrons, and the two across it 0.96 each on average. These counts move charge from anions to cations, so they compare only between sites with like neighbours, and to about 0.03 electron. In our tests an imbalance of under 0.2 electron followed the gradient poorly. In a few test crystals an s electron was worth about +3.6 mm/s of shift, and a p electron −0.4."]}, "run_times": {"this_property": ["r²SCAN single point with electric field gradients, 2 runs (7 atoms): 18 s (720 k-points) and 33 s (1,600 k-points) on 16 vCPUs (AMD EPYC).", "r²SCAN single point (7 atoms, 392 k-points): 49 s on 4 vCPUs (AMD EPYC).", "Together these used 17 vCPU-minutes."]}}